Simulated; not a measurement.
{"formula": "InSbTe4", "space_group": "C2/m", "property": "relaxed structure and formation energy", "method": {"name": "r²SCAN+rVV10", "program": "dft", "known_error": "On compounds with a large volume per atom in our tests, it missed measured formation enthalpies by 0.06 eV per atom and volumes by 1.7% on average. Its competing phases and elements may have used any of our builds. Put on one zero, their energies agreed within 0.13 meV per atom in nine of ten, but about one magnetic run in fifty ended in another state."}, "notes": ["A learned potential took the relaxation's first steps, and DFT finished it. No distortion of lower symmetry was looked for, except any that an order of spins or orbitals brings, so the crystal may be unstable against one.", "The values with spin–orbit coupling rest on a further run, with no atom moved. All the others leave it out.", "The hull is built from a list of measured and predicted phases of these elements, in the same method. Most of those were relaxed by a learned potential and then loosely by DFT, which in a few left the potential's cell as it was.", "The states at the Fermi level are averaged over about 0.1 eV.", "A label such as Te1 counts that element's sites, in the structure's order.", "The formation energy is relative to fcc In, rhombohedral Sb and trigonal Te.", "Our list of phases has no other structure of this formula, so none was compared."], "structure": {"cell": {"a": 13.1, "b": 4.291, "c": 7.417, "beta": 116.43}, "sites": [["In", "2a", 0, 0, 0], ["Sb", "2d", 0, 0.5, 0.5], ["Te", "4i", 0.1544, 0, 0.469], ["Te", "4i", 0.3588, 0, 0.0427]], "relaxed_in": "r²SCAN+rVV10", "before_relaxation": {"source": "a calculated one from the Alexandria database", "space_group": "C2/m", "cell": {"a": 13.491, "b": 4.441, "c": 7.621, "beta": 123.94}, "sites": [["In", "2a", 0, 0, 0], ["Sb", "2d", 0, 0.5, 0.5], ["Te", "4i", 0.1568, 0, 0.4879], ["Te", "4i", 0.3508, 0, 0.0145]]}}, "values": {"formation_energy_eV_per_atom": -0.144, "energy_above_hull_meV_per_atom": 89, "cohesive_energy_eV_per_atom": 2.72, "band_gap_eV": 0.0, "states_at_fermi_level_per_eV_per_atom": 0.45, "unenhanced_sommerfeld_coefficient_mJ_per_K2_per_mol_of_atoms": 1.05, "density_g_per_cm3": 6.65, "volume_Å3_per_atom": 31.11, "magnetic_order": "none", "formation_energy_with_spin_orbit_eV_per_atom": -0.146, "band_gap_with_spin_orbit_eV": 0.0, "states_at_fermi_level_with_spin_orbit_per_eV_per_atom": 0.46, "dimensions_of_bonding": 3, "is_polar": false, "nearest_neighbours_Å": {"In–Te": 2.94, "Sb–Te": 3.03}, "neighbours": {"In": "6 Te (4 at 2.94 and 2 at 3.15 Å) [InTe₆ octahedron, angles 86 to 94°]", "Sb": "6 Te (4 at 3.03 and 2 at 3.06 Å) [SbTe₆ octahedron]", "Te1": "2 Sb at 3.03 Å, 1 In at 3.15 Å and 2 Te at 3.17 Å", "Te2": "2 In at 2.94 Å, 1 Sb at 3.06 Å and 2 Te at 3.39 Å"}, "lowest_mixture_of_other_formulas": [{"formula": "In2Te5", "space_group": "I4/m", "share_of_atoms": 0.583, "formation_energy_eV_per_atom": -0.309, "structure_is_by_analogy": true}, {"formula": "Sb2Te3", "space_group": "R-3m", "share_of_atoms": 0.417, "formation_energy_eV_per_atom": -0.128, "structure_is_from": "the Materials Project"}], "energy_above_that_mixture_meV_per_atom": 89}, "notes_on_the_results": {"notes": ["Through its 6 Te, In shares edges with 2 In and 4 Sb. Through its 6 Te, Sb shares edges with 4 In and 2 Sb.", "No moments survive from a start with parallel spins."]}, "run_times": {"relaxation_and_ground_state": ["The learned potential PET-MAD, first guess at the structure, which DFT may not use (6 atoms): 14 s on 4 vCPUs (Intel Xeon).", "r²SCAN+rVV10 single point, 4 runs (6 atoms): from 10 s (200 k-points, light settings) to 28 s (200 k-points, spin-polarised, light settings) on 4 vCPUs, summing to 75 s.", "r²SCAN+rVV10 relaxation, 2 runs (6 atoms): 33 s (200 k-points, 7 steps) and 2.0 min (225 k-points, 10 steps) on 4 vCPUs.", "r²SCAN+rVV10 relaxation (6 atoms, 480 k-points, 6 steps): 5 s on one H100 GPU.", "r²SCAN+rVV10 single point with band energies (6 atoms, 270 k-points, bands at 362 k-points): 20 s on 4 vCPUs (Intel Xeon 6975P-C).", "r²SCAN+rVV10 single point with density of states (6 atoms, 108 k-points, 864-point k-mesh for the density of states): 4 s on 16 vCPUs (AMD EPYC).", "r²SCAN+rVV10+SOC single point with density of states (6 atoms, 108 k-points, 864-point k-mesh for the density of states): 20 s on 16 vCPUs (AMD EPYC).", "Together these used 24 vCPU-minutes and 5 s of an H100."]}}